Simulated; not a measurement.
{"step": "Zr(CH2)(CH3)* → Zr(CH3)* + CH2*", "face": "D0₂₃-ZrAl₃(110)", "about": "Part of a network of reactions for the thermal atomic layer deposition of ZrAl3 on itself. The slab was cut from the crystal at rev-vdW-DF2's lattice (a = 4.007, c = 17.296 Å), and is 8.6 Å thick, with its lowest 57% of atoms held and Al outermost. In rev-vdW-DF2 it had the lowest surface energy of 26 endings of 5 low-index faces that aren't polar, each in its smallest cell, at chemical potentials midway between those of the film's equilibria with its two neighbouring solids. In rev-vdW-DF2's tests of this slab with Cl, CO and an adatom, a finer k-mesh than the energies' moved an energy of adsorption by up to 0.03 eV (1.9%), a wider cell (where the site was the same) by 0.01 eV (0.7%), and more held layers by 0.05 eV (3.6%), where the percentages are of those energies' mean size. The film is taken to be this form of the crystal, though it may grow in another, or be amorphous.", "method": "Plane-wave PAW DFT in our DFT code. rev-vdW-DF2 made the structures and vibrations, from starts that learned potentials proposed, and r²SCAN+rVV10, optB88-vdW and RPBE are single points on those structures. optB88-vdW is close kin to rev-vdW-DF2, so their agreement shows little, and RPBE has no dispersion, so it binds large fragments too weakly. A star marks what is adsorbed. Each fragment is alone in its cell on a clean face, where a film that grows is crowded and rough. Energies are electronic, with no zero-point energy unless they say so. The slab is Al66Zr18, with its lowest 48 atoms held, in a cell of 1.47 nm² by 25 Å, with a dipole correction. Its k-mesh is 2×2 shifted for structures and 3×3 shifted for energies, which are extrapolated from a Gaussian smearing of 0.2 eV. Each energy had a search for lower electronic states. rev-vdW-DF2's also tested for a magnet, and the other methods have spin only where it found one. Wavenumbers are with the slab held still, so by the reduced mass the stretch of a bond to one of its atoms is too low, by up to about half where that atom is much the lighter. Reactants and products are each at their lowest found, and apart, from runs that aren't among those timed here. Atoms count as bonded within 1.22 times the sum of their covalent radii plus 0.1 Å, and hollows of different stacking aren't told apart.", "search": "The learned potential PET-MAD began 18 scans and 40 guesses with the bonds half made, and refined the lowest, which it also tried at 24 other places. Another learned potential climbed from 32 copies of the lowest tops. DFT tried 2 of the lowest paths, and a lower one may exist. Moves between sites and conformers are taken to be faster than the step. One calculator jumped between all these structures, which is the likely cause of any warning on its trajectory's energy.", "known_errors": ["Against 15 barriers of small molecules on Ru, Rh, Ir and NiAl, derived from measurements (three are those of functionals that match molecular beams, one of them RPBE), the mean absolute error was 0.41 eV (46% of the mean size) in rev-vdW-DF2, 0.50 (55%) in r²SCAN+rVV10, 0.35 (39%) in optB88-vdW and 0.16 (18%) in RPBE. On average rev-vdW-DF2 put the 7 from the gas 0.56 eV (77%) too low, the 5 splittings on the surface 0.29 eV (31%) too low and the 3 recombinations 0.28 eV (22%) too high. In rev-vdW-DF2, 29 differences between them of over 0.2 eV (0.87 on average) were 58% off, and 86% had the right sign. So rev-vdW-DF2 missed our pass mark (0.2 eV and 25%, with differences under 50% off and 85% right in sign). RPBE met it. Trends between faces are barely tested. No measured case had a halogen, a precursor or a large ligand, or was on Mo or a silicide.", "In all 26 whole reactions that were checked against tabulated enthalpies (of metal halides, carbonyls and RuO₄), all four methods put the way from the gaseous precursor to the film too far uphill, by a mean 1.6 to 1.9 eV a molecule (47% to 57% of the mean size). Their spread doesn't show this error, and how it's shared among the steps is unknown.", "A random 162 steps were searched again on PET-MAD alone, about three times as hard and from another seed. In rev-vdW-DF2 its top was over 0.1 eV lower (about 14% of a typical barrier) in 24, and that much higher in 11. Only 10 of the lower ones were converged saddles that lead to the products, and those were at most 0.5 eV lower.", "As a test of the program alone, VASP made r²SCAN+rVV10 single points on the same structures for 1099 steps of smaller fragments without spin. Its barriers differed from our DFT code's by a mean 0.004 eV (0.6% of their mean size), and by at most 0.03."], "outcome": "The top is a saddle that was converged on DFT's forces, with a negative curvature along its mode. DFT relaxations from its two sides gave the structures before and after it. Those could stop at 0.05 eV/Å, so either may be a shelf and no true minimum.", "top_above_the_reactants_eV": {"rev-vdW-DF2": 0.89, "r²SCAN+rVV10": 1.04, "optB88-vdW": 0.86, "RPBE": 0.88, "range": "0.18 eV, 20% of their mean size (0.18 eV without RPBE)"}, "reaction_energy_eV": {"rev-vdW-DF2": 0.21, "r²SCAN+rVV10": 0.26, "optB88-vdW": 0.13, "RPBE": -0.11, "range": "0.37 eV, 208% of their mean size (0.13 eV without RPBE)", "signs": "differ, but only by RPBE's"}, "rates": {"about": "By transition-state theory, at kT/h over the highest in free energy of the top and the two sides, with no tunnelling, diffusion or count of equivalent paths. Where two fragments meet, a constant is per site, and is to be multiplied by both coverages. The adsorbate's atoms vibrate harmonically on a rigid slab, with imaginary modes and those under 50 cm⁻¹ raised to that, which understates the entropy of what is loosely bound.", "°C": [200, 300, 400], "forward": {"rev-vdW-DF2_zero_point_change_to_the_top_eV": 0.01, "rev-vdW-DF2_prefactor_over_the_top_at_300_°C_per_s": "6.5e+12", "log10_rate_constant_per_s": {"rev-vdW-DF2": [3.2, 4.9, 6.1], "r²SCAN+rVV10": [1.6, 3.6, 5.0], "optB88-vdW": [3.6, 5.2, 6.4], "RPBE": [3.4, 5.0, 6.2], "range": [2.0, 1.6, 1.4], "range_without_RPBE": [2.0, 1.6, 1.4]}}, "backward": {"rev-vdW-DF2_zero_point_change_to_the_top_eV": 0.03, "rev-vdW-DF2_prefactor_over_the_top_at_300_°C_per_s": "1.1e+11", "log10_rate_constant_per_s": {"rev-vdW-DF2": [3.5, 4.8, 5.7], "r²SCAN+rVV10": [2.4, 3.9, 4.9], "optB88-vdW": [3.0, 4.3, 5.3], "RPBE": [0.3, 2.1, 3.4], "range": [3.2, 2.7, 2.3], "range_without_RPBE": [1.1, 0.9, 0.8]}}}, "in_rev-vdW-DF2": {"apart": {"Zr(CH2)(CH3)*": "Zr to 5 Al and 1 Zr; C to 2 Al; C to 1 Al", "Zr(CH3)*": "Zr to 5 Al", "CH2*": "C to 2 Al"}, "along_the_path": {"before": {"eV_against_the_top_on_the_structures_mesh": -0.18, "parting_Zr1–C2_Å": 2.43, "bonded": "Zr to 4 Al and 1 Zr; C to 2 Al; C to 1 Al"}, "top": {"eV_against_the_top_on_the_structures_mesh": 0.0, "parting_Zr1–C2_Å": 2.97, "bonded": "Zr to 4 Al and 1 Zr; C to 2 Al; C to 1 Al"}, "after": {"eV_against_the_top_on_the_structures_mesh": -0.17, "parting_Zr1–C2_Å": 3.98, "bonded": "Zr to 5 Al and 1 Zr; C to 2 Al; C to 1 Al"}}, "at_the_top": {"bonds_to_the_slab_Å": {"Zr1–Zr(s)": [2.78], "Zr1–Al(s)": [2.79, 2.82, 2.98, 3.05], "C2–Al(s)": [2.02, 2.08], "C5–Al(s)": [2.15]}, "own_bonds_Å": {"C2–H3": 1.1, "C2–H4": 1.11, "Zr1–C5": 2.46, "Zr1–H6": 2.34, "C5–H6": 1.12, "C5–H7": 1.1, "C5–H8": 1.1}, "bader_charge_e": -1.31, "bader_charges_e": {"Zr1": 0.85, "C2": -1.4, "H3": 0.01, "H4": -0.03, "C5": -0.73, "H6": -0.05, "H7": 0.04, "H8": 0.01}, "work_function_eV": {"clean": 4.21, "with_it": 3.88}, "d_band_centre_of_the_bonded_atoms_when_clean_eV": 1.24, "largest_move_of_a_slab_atom_Å": 0.22, "wavenumbers_cm-1": "14 109 124 147 163 175 264 349 381 467 536 542 624 700 742 1183 1296 1333 1400 2770 2900 2935 2971 2977", "structure_Å": "Zr1 0.00 0.00 1.20; C2 2.93 0.47 1.44; H3 3.39 -0.02 2.31; H4 2.33 1.34 1.77; C5 -0.51 2.26 2.04; H6 -0.92 1.49 2.74; H7 -1.23 3.09 2.15; H8 0.45 2.63 2.43; Zr(s) -0.09 -0.25 -1.57; Al(s) 2.38 -0.83 0.00; Al(s) 0.39 -2.75 0.11; Al(s) -2.71 0.28 -0.17; Al(s) -0.72 2.39 -0.10; Al(s) 4.31 1.33 0.14"}}, "doubts": ["Some of these results are doubtful; see the notes after them."], "notes_on_the_results": {"doubts": ["On a rigid slab the saddle has no imaginary mode, so its lowest one is left out of the rates."]}, "run_times": ["a search for a fragment's poses with the learned potential PET-MAD (92 atoms): 561 s on 16 vCPUs (AMD EPYC).", "a search for a step's saddles with the learned potential PET-MAD (92 atoms): 1,104 s on 16 vCPUs (Intel Xeon).", "rev-vdW-DF2 search for a saddle and its ends in our DFT code, with the learned potential PET-MAD choosing the steps (92 atoms): 1,479 s on 16 vCPUs (Intel Xeon).", "rev-vdW-DF2 relaxation of a slab in our DFT code (84 atoms): 34 s on 16 vCPUs (Intel Xeon).", "rev-vdW-DF2 single point on a slab in our DFT code, with a search for lower electronic states, 3 runs (84 to 92 atoms): 63 to 418 s each on 16 vCPUs (AMD EPYC, Intel Xeon).", "r²SCAN+rVV10 single point on a slab in our DFT code, with a search for lower electronic states, 2 runs (84 to 92 atoms): 99 to 119 s each on 16 vCPUs (AMD EPYC).", "optB88-vdW single point on a slab in our DFT code, with a search for lower electronic states, 2 runs (84 to 92 atoms): 56 to 76 s each on 16 vCPUs (AMD EPYC, Intel Xeon).", "RPBE single point on a slab in our DFT code, with a search for lower electronic states, 2 runs (84 to 92 atoms): 31 to 35 s each on 16 vCPUs (AMD EPYC).", "searches for saddles and their ends with a learned potential, and not DFT (92 atoms): 17 s on one shared H100.", "rev-vdW-DF2 force constants of an adsorbate by finite differences in our DFT code, 2 runs (92 atoms): 576 to 579 s each on 16 vCPUs (Intel Xeon)."]}